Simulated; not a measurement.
{"step": "a step that breaks Si251–H290 and forms O221–H290, which the search gave in place of Si–H–Si → Si–Si + H on a nearby anion, in a cell of charge +1", "site": "a vacancy of O", "place": "2.6 Å into the amorphous SiO₂ from interface 1, the upper (001) face of Si₀.₇₅Ge₀.₂₅ under SiO₂", "stack": "HfO₂/SiO₂ on Si₀.₇₅Ge₀.₂₅(001)", "model": "The clean cell has 289 atoms and is 10.9 × 10.9 Å in the plane. It repeats 16 Å of Si₀.₇₅Ge₀.₂₅, 6 Å of amorphous SiO₂, 10 Å of amorphous HfO₂ and 6 Å of amorphous SiO₂, with no vacuum. The cell is a periodic stack of 16 Å of Si₀.₇₅Ge₀.₂₅(001), at Si's r²SCAN lattice in the plane, and 10 Å of amorphous HfO₂, of about 9.5 g/cm³, with 6 Å of amorphous SiO₂ between them on each side. The alloy is ordered, and its outermost plane on each face is all Si. The channel's two faces have 24 Si–O and 4 Si–H bonds, and 2 Si–Si between their own atoms. The film has just enough oxygen to close every shell. The learned potentials NEP89 and PET-MAD melted the film and cooled it over about 160 ps, with restraints that kept the faces' chosen bonds, the layers and a small dipole, and kept it from crystallising. It was chosen from several such quenches for a clean gap and a weak field in the channel, in r²SCAN, as HfO₂/SiO₂ on Si(001), whose elements were then changed. r²SCAN made and undid 12 defects in it, to let it settle, and relaxed its atoms and its period. A real interface has many local structures, and this is only one model.", "method": "Plane-wave PAW DFT in our DFT code, with waves that fade out about a cutoff of 510 eV and end at 561, the one k-point (¼, ¼, ¼) and 0.01 eV of Gaussian smearing. A model of springs sketched routes for this step, with its possible partners and the sides from which they meet. PET-MAD and another learned potential followed those, and proposed 8 routes. The meta-GGA r²SCAN took a single point at each one's top, and relaxed the ends of each, with all atoms free in a fixed lattice. It ran a climbing-image nudged elastic band of five inner images on 2 of them, and the one with about the lowest top is given, with a preference for the named bonds and for low ends. The screened hybrid HSE06 then relaxed that route's ends and band again. The values in the double range-separated hybrid HISS are single points on HSE06's structures. A charge's periodic images are removed by this study's own solution of Komsa and Pasquarello's model for layered dielectrics. A band edge is the bulk's in the same functional, lined up by the potential in its layer. Every functional's start, top and end were solved with a search for lower electronic states. This is one step at one site of one model, and another mechanism can be lower. The energies have no vibrations, tunnelling or temperature.", "known_errors": "Against 10 measured activation energies of H₂'s reaction with dangling bonds and of the H's loss, with zero-point terms, HSE06 was 0.35 eV off on average (16% of their size). That missed our marks, but beat predicting no change between like cases. The others' mean misses were: HISS 0.36 eV (17%), r²SCAN 0.39 eV (18%). At the Si and Ge of a channel, its barriers counted from H₂ in the gas were on average 0.33 eV too low (21%), and its energies to free an H atom 0.48 eV too high (18%). Some of the measured barriers count from H₂ dissolved in the oxide, which could move that first error by 0.1 eV (6%) either way. Those are all in Si, SiGe, SiC or SiO₂, and no other material's, passivant's or step's energy was checked. In 162 cases drawn at random, a wider search from another seed found a top over 0.1 eV lower in r²SCAN for 11, by up to 1.05 eV (65% of its barrier). In 124 cases, VASP's r²SCAN barrier on the same structures differed by 0.01 eV on average (0.9%).", "notes": ["The path was begun for the named step, so a more direct one between these ends can be much lower.", "In HSE06 and r²SCAN the step between the relaxed ends differs from its name, as Si217–H290 is parted at both ends and Si217–Si251 is parted at both ends.", "In HSE06 and r²SCAN H290 starts on Si251 alone, and not midway in a bond."], "conventions": "The reaction energy is the end's less the start's. Each is this route's own local minimum, with the reactants or the products side by side, and their lowest form can lie well under it. Atoms keep their numbers in the clean stack, but for added ones and the site's own H, which follow those, and z runs across the layers. Each near atom is given in one periodic image, so a bond may cross the cell's edge. An IAO charge is an atom's charge in our DFT code's intrinsic atomic orbitals. This thin cell's gap is wider than the bulk's, so it can hold a carrier on atoms that it would leave in a thick layer.", "bonds_in_HSE06": {"broken": ["Si251–H290"], "formed": ["O221–H290"]}, "barrier_eV": {"HSE06": 2.52, "HISS": 2.91, "r²SCAN": 2.52}, "reverse_barrier_eV": {"HSE06": 1.37, "HISS": 1.59, "r²SCAN": 1.34}, "reaction_energy_eV": {"HSE06": 1.15, "HISS": 1.32, "r²SCAN": 1.18}, "agreement_of_the_functionals": {"spread_of_the_barrier": "0.39 eV, or 15% of HSE06's barrier", "all_give_the_reaction_energy_one_sign": true}, "paths": {"HSE06": {"distance_along_it_angstrom": [0.0, 2.04, 3.69, 5.66, 6.45, 8.43, 10.44], "uncorrected_energy_eV": [0.0, 0.19, 2.54, 1.93, 2.01, 1.53, 1.17], "lengths_angstrom": {"Si217–Si251": [4.31, 3.95, 3.25, 2.68, 2.68, 2.64, 2.7], "Si217–H290": [2.99, 2.95, 2.0, 2.11, 2.08, 2.15, 2.27], "O221–H290": [2.99, 2.34, 1.06, 1.0, 0.99, 0.97, 0.97], "Si251–H290": [1.48, 1.45, 2.13, 2.9, 2.63, 3.41, 4.54]}}, "r²SCAN": {"distance_along_it_angstrom": [0.0, 1.67, 3.16, 4.95, 6.42, 8.05, 9.89], "uncorrected_energy_eV": [0.0, 0.19, 2.54, 1.99, 2.13, 1.43, 1.2], "lengths_angstrom": {"Si217–Si251": [4.29, 3.91, 3.21, 2.7, 2.69, 2.66, 2.7], "Si217–H290": [2.97, 2.8, 1.97, 2.1, 2.07, 2.18, 2.28], "O221–H290": [3.01, 2.39, 1.09, 1.0, 0.97, 0.98, 0.97], "Si251–H290": [1.48, 1.46, 2.11, 2.88, 2.56, 3.66, 4.56]}}}, "hydrogen's_vibrations_in_r²SCAN": {"moving_atoms_with_all_others_held": ["H290"], "harmonic_modes_per_cm": {"start": [809, 864, 2174], "top": [467, 816, 1787], "end": [354, 1002, 3598]}, "note": "The top's unstable mode needs atoms that are held here, so it isn't among these, and the top's zero-point term keeps a mode too many.", "zero_point_energy_to_add_eV": {"barrier": {"H": -0.048, "D": -0.034}, "reverse_barrier": {"H": -0.117, "D": -0.083}, "reaction_energy": {"H": 0.069, "D": 0.049}}}, "rates": {"about": "Estimates as (kT/h) exp(−barrier/kT), with any zero-point term above, and with no entropy or tunnelling. They are for atoms that already lie as at that end, so the supply of a reactant isn't in them. A barrier under 0.15 eV has none, nor has a path with no top between its ends, or an end that is held or that lies over a dip. The isotope ratio is from the harmonic partition functions of the modes above. An error of 0.1 eV is a factor of 18 at 125 °C, and of 6 at 400 °C.", "forward at 125 °C": {"log10_per_second": {"HSE06": -18.4, "HISS": -23.3, "r²SCAN": -18.4}, "spread_in_decades": 4.9, "rate_over_that_with_D_for_every_moving_H": 1.4}, "forward at 400 °C": {"log10_per_second": {"HSE06": -5.4, "HISS": -8.3, "r²SCAN": -5.4}, "spread_in_decades": 2.9, "rate_over_that_with_D_for_every_moving_H": 1.2}, "reverse at 125 °C": {"log10_per_second": {"HSE06": -2.9, "HISS": -5.7, "r²SCAN": -2.6}, "spread_in_decades": 3.1, "rate_over_that_with_D_for_every_moving_H": 2.7}, "reverse at 400 °C": {"log10_per_second": {"HSE06": 3.8, "HISS": 2.1, "r²SCAN": 4.0}, "spread_in_decades": 1.9, "rate_over_that_with_D_for_every_moving_H": 1.7}}, "electrons_in_HSE06": {"gap of Si₀.₇₅Ge₀.₂₅, eV": 0.91, "start": {"iao_charges": {"H290": -0.23, "Si251": 1.59, "Si217": 1.89, "O221": -0.83}}, "top": {"iao_charges": {"H290": 0.27, "Si251": 1.13, "Si217": 1.69, "O221": -0.81}, "localised orbitals over the valence edge of Si₀.₇₅Ge₀.₂₅": [{"eV": -1.55, "spin": "both", "filling": 1.0, "largest_shares": {"Si251": 0.18, "H290": 0.14, "O221": 0.07, "O105": 0.06}}]}, "end": {"iao_charges": {"H290": 0.43, "Si251": 1.47, "Si217": 1.31, "O221": -0.75}}}, "ends_in_HSE06": {"start": [{"atom": "H290", "bonds_angstrom": {"Si251": 1.479}}, {"atom": "Si251", "bonds_angstrom": {"H290": 1.479, "O289": 1.599, "O105": 1.613, "O220": 1.616}, "bond_angles_degrees": [106.0, 107.3, 108.3, 110.2, 111.5, 113.7]}, {"atom": "Si217", "bonds_angstrom": {"O221": 1.535, "O272": 1.558, "O129": 1.562}, "bond_angles_degrees": [118.3, 118.9, 122.7]}, {"atom": "O221", "bonds_angstrom": {"Si217": 1.535, "Hf260": 2.017}, "bond_angles_degrees": [158.9]}], "end": [{"atom": "H290", "bonds_angstrom": {"O221": 0.967}}, {"atom": "Si251", "bonds_angstrom": {"O289": 1.604, "O105": 1.613, "O220": 1.629}, "bond_angles_degrees": [102.1, 105.7, 108.9]}, {"atom": "Si217", "bonds_angstrom": {"O129": 1.625, "O272": 1.672, "O221": 1.747}, "bond_angles_degrees": [93.5, 99.8, 112.7]}, {"atom": "O221", "bonds_angstrom": {"H290": 0.967, "Si217": 1.747, "Hf260": 2.124}, "bond_angles_degrees": [110.3, 113.5, 135.6]}]}, "near_atoms_in_HSE06_angstrom": {"start": {"H290": [-0.64, -0.24, -0.62], "O221": [1.69, 0.84, 0.91], "Si217": [1.99, 1.19, -0.56], "Si251": [-1.53, -1.18, -1.32], "O190": [-1.21, 0.66, 1.88], "Hf260": [0.65, 0.63, 2.62], "O129": [1.14, 2.32, -1.23], "O289": [-1.83, -2.46, -0.41], "O259": [0.98, -1.38, 2.59], "O272": [3.15, 0.46, -1.29], "O105": [-0.83, -1.55, -2.73], "O97": [0.79, 0.38, -3.57], "Si282": [-2.62, 1.33, 1.5], "O220": [-2.97, -0.52, -1.64], "O169": [-2.84, 1.56, -0.08], "O156": [2.39, -2.54, 0.6], "Si138": [-1.59, -3.32, 0.93], "O249": [0.26, 2.75, 2.69], "Si94": [-0.31, -0.75, -4.07], "Si160": [-3.71, 0.86, -1.25], "Si175": [0.75, 3.94, -1.09], "O183": [2.26, 1.01, 3.84], "Si119": [4.6, -0.35, -1.34], "H102": [2.63, 2.13, -3.14], "Si91": [1.87, 1.47, -4.23], "O205": [2.19, 4.64, -1.03], "O132": [4.7, -0.66, 2.89], "O143": [5.04, 1.94, 2.37]}, "top, those over 0.1 Å from the start": {"H290": [0.0, 0.0, 0.0], "O221": [0.93, 0.39, 0.33], "Si217": [1.35, 0.73, -1.29], "Si251": [-1.41, -1.0, -1.24], "Hf260": [0.63, 0.64, 2.5], "O129": [0.99, 2.29, -1.39], "O289": [-1.8, -2.29, -0.34], "O272": [2.92, 0.32, -1.3], "O97": [0.99, 0.38, -3.09], "O169": [-2.97, 1.6, -0.08], "Si94": [-0.23, -0.75, -3.92], "O183": [2.24, 1.0, 3.72], "Si119": [4.43, -0.32, -1.33], "H102": [2.83, 2.2, -3.09], "Si91": [2.0, 1.51, -4.1]}, "end, those over 0.1 Å from the start": {"H290": [2.58, 0.93, 1.01], "Si217": [1.29, 0.57, -0.83], "Si251": [-0.97, -0.85, -1.2], "O190": [-1.23, 0.76, 1.66], "Hf260": [0.52, 0.63, 2.67], "O129": [0.91, 2.09, -1.25], "O289": [-1.27, -2.06, -0.19], "O272": [2.88, 0.18, -1.19], "O105": [-0.69, -1.46, -2.67], "Si282": [-2.68, 1.45, 1.48], "O220": [-2.42, -0.12, -1.3], "O169": [-3.19, 1.86, -0.01], "Si138": [-1.46, -3.14, 1.0], "Si175": [0.74, 3.71, -1.11], "Si119": [4.42, -0.43, -1.37], "O205": [2.19, 4.4, -1.12]}}, "other_routes_in_r²SCAN": ["Its top lies 0.28 eV over the given one's, and in it Si217–H290 doesn't change as named and Si217–Si251 doesn't change as named."], "run_times": ["r²SCAN relaxation in our DFT code (289 atoms): 197 s on 16 vCPUs (AMD EPYC).", "r²SCAN single point with a search for lower states in our DFT code (289 atoms): 242 s on 32 vCPUs (AMD EPYC).", "sketches of the reaction's routes from a model of springs: 4 s on 2 vCPUs (AMD EPYC).", "searches for saddles and their ends with a learned potential, and not DFT (289 atoms): 25 s on one shared H100.", "r²SCAN single point in our DFT code, 8 runs (289 atoms): 71 to 201 s each on 16 vCPUs (AMD EPYC, Intel Xeon).", "r²SCAN relaxation of a reaction's end in our DFT code, 10 runs (289 atoms): 154 to 481 s each on 16 vCPUs (AMD EPYC, AMD EPYC 9755, Intel Xeon).", "search of the reaction's routes with the learned potential PET-MAD (289 atoms): 829 s on 16 vCPUs (AMD EPYC).", "r²SCAN relaxation of a reaction's end in our DFT code, 5 runs (289 atoms): 14 to 28 s each on one H100.", "r²SCAN elastic band in our DFT code (289 atoms): 2,255 s on 32 vCPUs (AMD EPYC 9755).", "r²SCAN elastic band in our DFT code (289 atoms): 89 s on one H100.", "r²SCAN single point with a search for lower states in our DFT code, 3 runs (289 atoms): 23 to 40 s each on one H100.", "HSE06 relaxation in our DFT code (289 atoms): 642 s on 32 vCPUs (AMD EPYC).", "HSE06 single point with a search for lower states in our DFT code (289 atoms): 87 s on one H200.", "HSE06 relaxation of a reaction's end in our DFT code, 2 runs (289 atoms): 24 to 29 s each on one H100.", "HSE06 elastic band in our DFT code (289 atoms): 267 s on one H100.", "HSE06 single point with a search for lower states in our DFT code, 3 runs (289 atoms): 79 to 80 s each on one H100.", "HISS single point with a search for lower states in our DFT code, 4 runs (289 atoms): 97 to 131 s each on one H100.", "r²SCAN displacements of hydrogen in our DFT code, 3 runs (289 atoms): 464 to 1,676 s each on 16 vCPUs (AMD EPYC, Intel Xeon, Intel Xeon 6975P-C)."]}